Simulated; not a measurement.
{"formula": "Sr4Ca3", "space_group": "Immm", "property": "relaxed structure and formation energy", "method": {"name": "r²SCAN", "program": "dft", "known_error": "On alloys and other crystals with few anions or none in our tests, it missed measured formation enthalpies by 0.05 eV per atom and volumes by 1.5% on average. Its competing phases and elements may have used any of our builds. Put on one zero, their energies agreed within 0.13 meV per atom in nine of ten, but about one magnetic run in fifty ended in another state."}, "notes": ["A learned potential took the relaxation's first steps, and DFT finished it. No distortion of lower symmetry was looked for, except any that an order of spins or orbitals brings, so the crystal may be unstable against one.", "The hull is built from a list of measured and predicted phases of these elements, in the same method. Most of those were relaxed by a learned potential and then loosely by DFT, which in a few left the potential's cell as it was.", "The states at the Fermi level are averaged over about 0.1 eV.", "A label such as Sr1 counts that element's sites, in the structure's order.", "The formation energy is relative to fcc Sr (ferromagnetic in r²SCAN, unlike the real metal; the moments lower that metal by about 8 meV per Sr atom) and fcc Ca."], "caution": "Some of these results are doubtful; see the notes after them.", "structure": {"cell": {"a": 4.589, "b": 4.686, "c": 32.568}, "sites": [["Sr", "4i", 0, 0, 0.2895], ["Sr", "4i", 0, 0, 0.4298], ["Ca", "2a", 0, 0, 0], ["Ca", "4i", 0, 0, 0.1403]], "relaxed_in": "r²SCAN", "before_relaxation": {"source": "a calculated one from the Alexandria database", "space_group": "Immm", "cell": {"a": 4.134, "b": 5.744, "c": 28.891}, "sites": [["Sr", "4i", 0, 0, 0.2876], ["Sr", "4i", 0, 0, 0.4292], ["Ca", "2a", 0, 0, 0], ["Ca", "4i", 0, 0, 0.1413]]}}, "values": {"formation_energy_eV_per_atom": 0.001, "energy_above_hull_meV_per_atom": 10, "cohesive_energy_eV_per_atom": 1.92, "band_gap_eV": 0.0, "states_at_fermi_level_per_eV_per_atom": 0.44, "unenhanced_sommerfeld_coefficient_mJ_per_K2_per_mol_of_atoms": 1.04, "density_g_per_cm3": 2.23, "volume_Å3_per_atom": 50.02, "magnetic_order": "none", "dimensions_of_bonding": 3, "is_polar": false, "nearest_neighbours_Å": {"Sr–Ca": 3.99}, "neighbours": {"Sr1": "4 Ca at 4.00 Å and 9 Sr at 4.17 to 4.69 Å", "Sr2": "8 Ca (4 at 3.99 and 4 at 4.00 Å) and 6 Sr (2 at 4.57, 2 at 4.59 and 2 at 4.69 Å)", "Ca1": "8 Sr at 4.00 Å", "Ca2": "8 Sr (4 at 3.99 and 4 at 4.00 Å)"}, "lowest_mixture_of_other_formulas": [{"formula": "Sr2Ca", "space_group": "P-3m1", "share_of_atoms": 0.857, "formation_energy_eV_per_atom": -0.01, "structure_is_from": "our own calculations"}, {"formula": "Ca", "share_of_atoms": 0.143}], "energy_above_that_mixture_meV_per_atom": 10}, "notes_on_the_results": {"notes": ["The crystal's relaxation moved far from the starting structure.", "The crystal's structure is within 0.1 Å of space group I4/mmm.", "Another structure of this formula, one from Alexandria in space group Immm, lies 17 meV per atom above the crystal.", "No moments are counted, by the atomic spheres and the net moment, but the run that gives its energy is spin-polarised, which the real crystal may not be. Its spin density's absolute value adds up to 0.45 μB per atom. Other results here may be for a state without spin."]}, "run_times": {"relaxation_and_ground_state": ["The learned potential PET-MAD, first guess at the structure, which DFT may not use (7 atoms): 9 s on 4 vCPUs (AMD EPYC).", "r²SCAN single point, 6 runs (7 atoms): from 10 s (96 k-points, light settings) to 50 s (96 k-points, spin-polarised, light settings) on 4 vCPUs (AMD EPYC), summing to 3.4 min.", "r²SCAN single point, 4 runs (14 atoms, 60 k-points, spin-polarised, light settings): 11 to 25 s each on 16 vCPUs (AMD EPYC), summing to 68 s.", "r²SCAN relaxation, 4 runs (7 atoms): from 18 s (288 k-points, 5 steps) to 4.0 min (288 k-points, spin-polarised, 13 steps) on 16 vCPUs (AMD EPYC), summing to 9.6 min.", "r²SCAN single point with band energies, 3 runs (7 atoms, bands at 156 k-points): from 16 s (144 k-points) to 63 s (288 k-points, spin-polarised) on 16 vCPUs (AMD EPYC), summing to 1.7 min.", "Together these used 3.6 vCPU-hours."]}}